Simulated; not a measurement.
{"formula": "B3N3H3Br3", "space_group": "Pnma", "property": "relaxed structure and formation energy", "method": {"name": "r²SCAN+rVV10", "program": "dft", "known_error": "On molecular and organic crystals with hydrogen in our tests, none with a Hubbard U, it put 14 formation energies 0.1 eV per atom below their measured enthalpies, and made volumes 5% too small, on average. Its competing phases and elements may have used any of our builds. Put on one zero, their energies agreed within 0.13 meV per atom in nine of ten, but about one magnetic run in fifty ended in another state."}, "notes": ["The hull is built from a list of measured and predicted phases of these elements, in the same method. Most of those were relaxed by a learned potential and then loosely by DFT, which in a few left the potential's cell as it was.", "The formation energy leaves out zero-point energy, which matters with so much hydrogen, and in our tests those of compounds rich in N–H bonds lay 0.06 to 0.19 eV per atom below their measured enthalpies.", "The cohesive energy is relative to free atoms, and not to free molecules.", "A label such as B1 counts that element's sites, in the structure's order.", "Our list of phases has no other structure of this formula, so none was compared.", "In a crystal of molecules, the gap in r²SCAN+rVV10 was typically 35 to 45% narrower than by G₀W₀ in our tests."], "structure": {"cell": {"a": 14.022, "b": 13.737, "c": 4}, "sites": [["B", "4c", 0.0562, 0.25, 0.0559], ["B", "8d", 0.0749, 0.6599, 0.2123], ["N", "4c", 0.382, 0.25, 0.7984], ["N", "8d", 0.0124, 0.1606, 0.9674], ["H", "4c", 0.3195, 0.25, 0.9255], ["H", "8d", 0.0444, 0.0971, 0.0312], ["Br", "4c", 0.1752, 0.25, 0.3085], ["Br", "8d", 0.1363, 0.5394, 0.3443]], "relaxed_in": "r²SCAN+rVV10", "before_relaxation": {"source": "a measured one from the Crystallography Open Database", "space_group": "Pnma", "cell": {"a": 14.123, "b": 13.846, "c": 4.065}, "sites": [["B", "4c", 0.055, 0.25, 0.0502], ["B", "8d", 0.0753, 0.6607, 0.2062], ["N", "4c", 0.3812, 0.25, 0.7912], ["N", "8d", 0.0118, 0.1618, 0.9675], ["H", "4c", 0.326, 0.25, 0.883], ["H", "8d", 0.047, 0.11, 0.009], ["Br", "4c", 0.1734, 0.25, 0.2968], ["Br", "8d", 0.1365, 0.541, 0.3314]]}}, "values": {"formation_energy_eV_per_atom": -0.828, "energy_above_hull_meV_per_atom": 70, "cohesive_energy_eV_per_atom": 4.56, "band_gap_eV": 5.42, "gap_is_direct": true, "least_direct_gap_eV": 5.42, "density_g_per_cm3": 2.73, "volume_Å3_per_atom": 16.05, "magnetic_order": "none", "dimensions_of_bonding": 0, "is_polar": false, "nearest_neighbours_Å": {"N–H": 1.01, "B–N": 1.42, "B–Br": 1.94}, "neighbours": {"B1 and B2": "2 N at 1.42 Å (119 to 120° apart) and 1 Br at 1.94 to 1.95 Å", "N1 and N2": "1 H at 1.01 Å and 2 B at 1.42 Å (B–N–B 120 to 121°)", "H1 and H2": "1 N at 1.01 Å, facing 1 Br at 2.54 to 2.60 Å (N–H···Br 164 to 173°)", "Br1 and Br2": "1 B at 1.94 to 1.95 Å"}, "lowest_mixture_of_other_formulas": [{"formula": "BNH3Br3", "space_group": "Pbca", "share_of_atoms": 0.667, "formation_energy_eV_per_atom": -0.642, "structure_is_by_analogy": true}, {"formula": "BN", "space_group": "P6_3/mmc", "share_of_atoms": 0.333, "formation_energy_eV_per_atom": -1.409, "structure_is_from": "the Materials Project"}], "energy_above_that_mixture_meV_per_atom": 70}, "measured": ["The calculation began from the structure of COD 4326257 (doi:10.1021/ic201240h).", "Measured: volume 16.56 Å³/atom (123 K, diffraction)."], "notes_on_the_results": {"notes": ["DFT reaches this structure both by itself and after a learned potential has taken the relaxation's first steps. No distortion of lower symmetry was looked for, except any that an order of spins or orbitals brings, so the crystal may be unstable against one.", "Through its 2 N and 1 Br, each B shares corners with 2 B (B–N–B 120 to 121°).", "The strongest bonds, judged by their lengths, form separate B₃N₃H₃Br₃ groups, and the shortest contact between those is H–Br at 2.54 Å. Between atoms other than H it is B–Br at 3.42 Å.", "The formation energy is relative to α-rhombohedral B, N₂ molecules, H₂ molecules and solid Br₂.", "The relaxed crystal is itself among the listed phases, and the Materials Project or the COD lists a sample in its space group.", "No moments survive from a start with parallel spins.", "The band gap is direct, at Γ. The valence bands are as high at the zone-boundary point k = (0.5, 0, 0), to within 0.01 eV. Here k is in the reciprocal axes of the conventional cell."]}, "run_times": {"relaxation_and_ground_state": ["The learned potential PET-MAD, first guess at the structure, which DFT may not use (48 atoms): 17 s on 4 vCPUs (Intel Xeon).", "r²SCAN+rVV10 single point, 2 runs (48 atoms, 12 k-points, spin-polarised): 13 to 15 s each on 16 vCPUs (AMD EPYC).", "r²SCAN+rVV10 relaxation, 4 runs (48 atoms): from 15 s (8 k-points, 5 steps) to 21 s (12 k-points, 9 steps) on 16 vCPUs (AMD EPYC), summing to 69 s.", "r²SCAN+rVV10 single point with band energies, 2 runs (48 atoms, 12 k-points): 18 s (bands at 39 k-points) and 26 s (bands at 72 k-points) on 16 vCPUs (AMD EPYC).", "Together these used 39 vCPU-minutes."]}}